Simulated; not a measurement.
{"series": "Crystals in P6_3/mmc with 2 Si, 2 Zn and 2 X in the primitive cell: Hall coefficients", "what_changes": "the element X, and at times its site or the structure's type", "about": "These values are gathered from the members' own records, and the series may have further members that aren't given here. A pair of members is compared in the methods that have both. The methods disagree on it if two put it in opposite orders, each by more than any stated margin, and it's otherwise too close to tell if one is within that margin. Signs are counted likewise. A percentage is null where the mean size is within the margin. Agreement between methods doesn't show that they're right.", "quantities": [{"quantity": "the mean weak-field Hall coefficient at 295 K, for equal mean free paths, in 1e-10 m³/C", "methods_and_checks": ["Plane-wave PAW DFT, on perfect crystals at zero pressure, some of which may really be disordered, or stable only at another pressure or temperature. The main method is r²SCAN. Every method takes the main one's 0 K lattice. The transport is semiclassical, and the scattering isn't calculated: all states are assumed to have equal paths. The mean is a third of the Hall tensor's trace, and is negative for electrons. Our Hall coefficients missed their lab check, which was fixed beforehand for equal paths. In 15 nonmagnetic compounds at room temperature, two of them silicides and none an aluminide, the main method's differed from the measured ones by a median 59%, with one sign wrong, and 5 of 14 elements' signs were wrong too. For equal times the compounds' differed by 57%, with no sign wrong. With the phonons' own scattering they differed by 39%, with no sign wrong, in the 14 that gave a value. Most of the measurements are of films or were read off figures, and three doubtful ones were left out. Other studies of three of our worst misses, which we looked for only afterwards, differ from those used by up to tenfold and lie nearer to ours, so these figures may overstate our errors up to twofold."], "members": [{"member": "CaZnSi (P6_3/mmc)", "note": "In HSE06 its Fermi surface is small, so a slight shift of its bands or slight doping could change these values greatly. The mean Hall coefficient's sign depends on the scattering: r²SCAN's for equal paths is the opposite of that for equal times, and so may be wrong.", "r²SCAN": -29.1, "PBEsol": -17.5, "LAK": -44.6, "HSE06": -52.4}, {"member": "SrZnSi (P6_3/mmc)", "note": "The mean Hall coefficient's sign depends on the scattering: r²SCAN's for equal paths is the opposite of that for equal times, and so may be wrong. At 0 K, finer settings move r²SCAN's Hall tensor for equal paths by over 5% of its largest component. In r²SCAN its bands' parts of the mean Hall coefficient for equal paths nearly cancel, so unequal scattering could change even its sign. In r²SCAN its ρλ differs 3.1-fold between directions, so a polycrystal's Hall coefficient can lie far from this mean.", "r²SCAN": -13.3, "PBEsol": -9.14, "LAK": -19.4, "HSE06": -20.5, "r²SCAN with spin–orbit coupling": -14.3}, {"member": "BaZnSi (P6_3/mmc)", "note": "The mean Hall coefficient's sign depends on the scattering: r²SCAN's for equal paths is the opposite of that for equal times, and so may be wrong. In r²SCAN its bands' parts of the mean Hall coefficient for equal paths nearly cancel, so unequal scattering could change even its sign. In r²SCAN its ρλ differs 2.5-fold between directions, so a polycrystal's Hall coefficient can lie far from this mean.", "r²SCAN": -11.7, "PBEsol": -8.63, "LAK": -15.1, "HSE06": -16.7, "r²SCAN with spin–orbit coupling": -12.1}], "agreement": {"margin": 0.05, "all methods": {"on_each_member's_sign": {"agree": 3, "disagree": 0}, "on_each_pair's_order": {"agree": 3, "disagree": 0}}, "PBEsol against r²SCAN": {"on_each_member's_sign": {"agree": 3, "disagree": 0}, "on_each_pair's_order": {"agree": 3, "disagree": 0}, "mean_difference": 6.28, "mean_absolute_difference_as_percent_of_the_mean_size": 34.8, "mean_absolute_difference_in_changes_between_members_as_percent_of_their_mean_size": 49.0}, "LAK against r²SCAN": {"on_each_member's_sign": {"agree": 3, "disagree": 0}, "on_each_pair's_order": {"agree": 3, "disagree": 0}, "mean_difference": -8.33, "mean_absolute_difference_as_percent_of_the_mean_size": 46.2, "mean_absolute_difference_in_changes_between_members_as_percent_of_their_mean_size": 69.5}, "HSE06 against r²SCAN": {"on_each_member's_sign": {"agree": 3, "disagree": 0}, "on_each_pair's_order": {"agree": 3, "disagree": 0}, "mean_difference": -11.8, "mean_absolute_difference_as_percent_of_the_mean_size": 65.6, "mean_absolute_difference_in_changes_between_members_as_percent_of_their_mean_size": 105.2}, "r²SCAN with spin–orbit coupling against r²SCAN": {"on_each_member's_sign": {"agree": 2, "disagree": 0}, "on_each_pair's_order": {"agree": 1, "disagree": 0}, "mean_difference": -0.7, "mean_absolute_difference_as_percent_of_the_mean_size": 5.6, "mean_absolute_difference_in_changes_between_members_as_percent_of_their_mean_size": 37.5}}}, {"quantity": "the mean weak-field Hall coefficient at 295 K, for equal relaxation times, in 1e-10 m³/C", "methods_and_checks": ["Plane-wave PAW DFT, on perfect crystals at zero pressure, some of which may really be disordered, or stable only at another pressure or temperature. The main method is r²SCAN. Every method takes the main one's 0 K lattice. The transport is semiclassical, and the scattering isn't calculated: all states are assumed to have equal times. The mean is a third of the Hall tensor's trace, and is negative for electrons. Our Hall coefficients missed their lab check, which was fixed beforehand for equal paths. In 15 nonmagnetic compounds at room temperature, two of them silicides and none an aluminide, the main method's differed from the measured ones by a median 59%, with one sign wrong, and 5 of 14 elements' signs were wrong too. For equal times the compounds' differed by 57%, with no sign wrong. With the phonons' own scattering they differed by 39%, with no sign wrong, in the 14 that gave a value. Most of the measurements are of films or were read off figures, and three doubtful ones were left out. Other studies of three of our worst misses, which we looked for only afterwards, differ from those used by up to tenfold and lie nearer to ours, so these figures may overstate our errors up to twofold."], "members": [{"member": "CaZnSi (P6_3/mmc)", "note": "In HSE06 its Fermi surface is small, so a slight shift of its bands or slight doping could change these values greatly. The mean Hall coefficient's sign depends on the scattering: r²SCAN's for equal paths is the opposite of that for equal times, and so may be wrong.", "r²SCAN": 76.0, "PBEsol": 36.8, "LAK": 160.0, "HSE06": 203.0}, {"member": "SrZnSi (P6_3/mmc)", "note": "The mean Hall coefficient's sign depends on the scattering: r²SCAN's for equal paths is the opposite of that for equal times, and so may be wrong. At 0 K, finer settings move r²SCAN's Hall tensor for equal paths by over 5% of its largest component. In r²SCAN its bands' parts of the mean Hall coefficient for equal paths nearly cancel, so unequal scattering could change even its sign. In r²SCAN its ρλ differs 3.1-fold between directions, so a polycrystal's Hall coefficient can lie far from this mean.", "r²SCAN": 49.5, "PBEsol": 25.1, "LAK": 96.1, "HSE06": 146.0, "r²SCAN with spin–orbit coupling": 48.7}, {"member": "BaZnSi (P6_3/mmc)", "note": "The mean Hall coefficient's sign depends on the scattering: r²SCAN's for equal paths is the opposite of that for equal times, and so may be wrong. In r²SCAN its bands' parts of the mean Hall coefficient for equal paths nearly cancel, so unequal scattering could change even its sign. In r²SCAN its ρλ differs 2.5-fold between directions, so a polycrystal's Hall coefficient can lie far from this mean.", "r²SCAN": 6.34, "PBEsol": 4.09, "LAK": 10.8, "HSE06": 12.4, "r²SCAN with spin–orbit coupling": 5.99}], "agreement": {"margin": 0.05, "all methods": {"on_each_member's_sign": {"agree": 3, "disagree": 0}, "on_each_pair's_order": {"agree": 3, "disagree": 0}}, "PBEsol against r²SCAN": {"on_each_member's_sign": {"agree": 3, "disagree": 0}, "on_each_pair's_order": {"agree": 3, "disagree": 0}, "mean_difference": -21.9, "mean_absolute_difference_as_percent_of_the_mean_size": 49.9, "mean_absolute_difference_in_changes_between_members_as_percent_of_their_mean_size": 53.0}, "LAK against r²SCAN": {"on_each_member's_sign": {"agree": 3, "disagree": 0}, "on_each_pair's_order": {"agree": 3, "disagree": 0}, "mean_difference": 45.0, "mean_absolute_difference_as_percent_of_the_mean_size": 102.4, "mean_absolute_difference_in_changes_between_members_as_percent_of_their_mean_size": 114.2}, "HSE06 against r²SCAN": {"on_each_member's_sign": {"agree": 3, "disagree": 0}, "on_each_pair's_order": {"agree": 3, "disagree": 0}, "mean_difference": 76.5, "mean_absolute_difference_as_percent_of_the_mean_size": 174.1, "mean_absolute_difference_in_changes_between_members_as_percent_of_their_mean_size": 173.6}, "r²SCAN with spin–orbit coupling against r²SCAN": {"on_each_member's_sign": {"agree": 2, "disagree": 0}, "on_each_pair's_order": {"agree": 1, "disagree": 0}, "mean_difference": -0.575, "mean_absolute_difference_as_percent_of_the_mean_size": 2.1, "mean_absolute_difference_in_changes_between_members_as_percent_of_their_mean_size": 1.0}}}, {"quantity": "the transverse magnetoresistance at 295 K, in 10 T and for a path of 10 nm, in %", "methods_and_checks": ["Plane-wave PAW DFT, on perfect crystals at zero pressure, some of which may really be disordered, or stable only at another pressure or temperature. The main method is r²SCAN. Every method takes the main one's 0 K lattice. The transport is semiclassical, and the scattering isn't calculated: all states are assumed to have equal paths. It's a mean over three axes at right angles, and has no lab check."], "members": [{"member": "CaZnSi (P6_3/mmc)", "note": "In HSE06 its Fermi surface is small, so a slight shift of its bands or slight doping could change these values greatly.", "r²SCAN": 1.7, "PBEsol": 1.4, "LAK": 2.2, "HSE06": 2.7}, {"member": "SrZnSi (P6_3/mmc)", "note": "In r²SCAN and PBEsol the program warned that the magnetoresistance hadn't converged for some directions of the field.", "r²SCAN": 1.6, "PBEsol": 1.6, "LAK": 1.6, "HSE06": 2.0, "r²SCAN with spin–orbit coupling": 2.1}, {"member": "BaZnSi (P6_3/mmc)", "r²SCAN": 1.5, "PBEsol": 1.2, "LAK": 1.6, "HSE06": 1.6, "r²SCAN with spin–orbit coupling": 2.0}], "agreement": {"margin": 0.01, "all methods": {"on_each_member's_sign": {"agree": 3, "disagree": 0}, "on_each_pair's_order": {"agree": 1, "disagree": 1, "too_close_to_tell": 1}}, "PBEsol against r²SCAN": {"on_each_member's_sign": {"agree": 3, "disagree": 0}, "on_each_pair's_order": {"agree": 2, "disagree": 1}, "mean_difference": -0.2, "mean_absolute_difference_as_percent_of_the_mean_size": 12.5, "mean_absolute_difference_in_changes_between_members_as_percent_of_their_mean_size": 150.0}, "LAK against r²SCAN": {"on_each_member's_sign": {"agree": 3, "disagree": 0}, "on_each_pair's_order": {"agree": 2, "disagree": 0, "too_close_to_tell": 1}, "mean_difference": 0.2, "mean_absolute_difference_as_percent_of_the_mean_size": 12.5, "mean_absolute_difference_in_changes_between_members_as_percent_of_their_mean_size": 250.0}, "HSE06 against r²SCAN": {"on_each_member's_sign": {"agree": 3, "disagree": 0}, "on_each_pair's_order": {"agree": 3, "disagree": 0}, "mean_difference": 0.5, "mean_absolute_difference_as_percent_of_the_mean_size": 31.3, "mean_absolute_difference_in_changes_between_members_as_percent_of_their_mean_size": 450.0}, "r²SCAN with spin–orbit coupling against r²SCAN": {"on_each_member's_sign": {"agree": 2, "disagree": 0}, "on_each_pair's_order": {"agree": 1, "disagree": 0}, "mean_difference": 0.5, "mean_absolute_difference_as_percent_of_the_mean_size": 32.3, "mean_absolute_difference_in_changes_between_members_as_percent_of_their_mean_size": 0.0}}}]}